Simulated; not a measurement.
{"layers_of": "C", "formula": "C", "series": "Only the coverage changes.", "face": "Ir(111)", "about": "Part of a network of reactions for the thermal atomic layer deposition of Ir on itself. The slab was cut from the crystal at rev-vdW-DF2's lattice (a = 3.859 Å), and is 11.1 Å thick, with its lowest 67% of atoms held. In rev-vdW-DF2's tests of this slab with Cl, CO and an adatom, a finer k-mesh than the energies' moved an energy of adsorption by up to 0.02 eV (1.0%), a wider cell (where the site was the same) by 0.05 eV (2.3%), and more held layers by 0.06 eV (2.9%), where the percentages are of those energies' mean size.", "method": "Plane-wave PAW DFT in our DFT code. rev-vdW-DF2 made the structures and vibrations, from starts that learned potentials proposed, and r²SCAN+rVV10, optB88-vdW and RPBE are single points on those structures. optB88-vdW is close kin to rev-vdW-DF2, so their agreement shows little. RPBE has no dispersion, so it binds large fragments too weakly, to the slab and to each other. A star marks what is adsorbed. Energies are electronic, with no zero-point energy unless they say so. PET-MAD ran with D3 dispersion. The slab is Ir96, with its lowest 64 atoms held, in a cell of 1.03 nm² by 27.5 Å, with a dipole correction. Its k-mesh is 2×2 shifted for structures and 3×3 shifted for energies, which are extrapolated from a Gaussian smearing of 0.2 eV. Each energy had a search for lower electronic states. rev-vdW-DF2's also tested for a magnet, and the other methods have spin only where it found one. Each layer is the lowest that was found with every copy whole and touching the slab, and with no atom of the slab over about 1.8 Å from its site. It has to repeat with the cell, so an order that doesn't fit is missed. Copies may not come within bonding distance, of about 1.25 single bonds, except by metal, Si or B atoms, or as bare P. Nothing here tests a layer against breaking up, or against a compound of the film.", "known_errors": ["Against 9 binding energies of H, O and small molecules on Ru, Rh and Ir, derived from measurements, the mean absolute error was 0.33 eV (29% of the mean size) in rev-vdW-DF2, 0.49 (43%) in r²SCAN+rVV10, 0.33 (29%) in optB88-vdW and 0.29 (25%) in RPBE. In rev-vdW-DF2, all of them were too strong. RPBE's error is mostly that of NH₃ and two alkanes, which it binds too weakly or not at all. In rev-vdW-DF2, 7 differences between them of over 0.2 eV (0.61 on average) were 25% off, and 100% had the right sign. So rev-vdW-DF2 missed our pass mark (0.2 eV and 25%, with differences under 50% off and 85% right in sign). Trends between faces are barely tested. No measured case had a halogen, a precursor or a large ligand, or was on Mo or a compound.", "Against the 7 densest layers seen in vacuum on Ru and Rh, the mean absolute error was 0.10 of a layer (17% of the mean size) in rev-vdW-DF2, 0.14 (23%) in r²SCAN+rVV10, 0.10 (17%) in optB88-vdW and 0.08 (14%) in RPBE. Ours end where one more molecule binds by under 30 kT, partly at assumed temperatures, and Cl's and Br's were 56% and 31% too dense in rev-vdW-DF2, though slow sticking may limit the measured ones. Against 2 measured falls of binding with coverage on Ru, the mean absolute error was 0.18 eV (41% of the mean size) in rev-vdW-DF2, 0.15 (34%) in r²SCAN+rVV10, 0.18 (40%) in optB88-vdW and 0.07 (16%) in RPBE. So rev-vdW-DF2 met our pass mark (20% in the layers, and 0.2 eV and 50% in the falls). No measured case was of a large ligand, or on Mo or a compound.", "For 42 random fragments and faces, a search twice as long from another seed differed by 0.010 eV a copy on average over 216 counts (4% of their mean change with coverage), and 0.24 at worst, where no atom of the slab had moved by over 0.8 Å. Where one had, it was 0.037 eV a copy on average over 69 counts (11% of their mean change with coverage), and 0.23 at worst.", "In 54 random cases with no spin in the narrower cells, VASP's r²SCAN+rVV10 gave the changes in a copy's mean energy with coverage within 0.011 eV of this program's on average (2.4% of their mean size), and 0.05 eV at worst."], "search": "At each count the learned potential PET-MAD began 64 to 96 relaxations, of ordered and random arrangements and of changes to the lowest. Another learned potential also ranked the lowest, with short anneals. DFT relaxed up to 4 of each count, and a lower one may exist.", "reaction": "CH4(g) → C* + 2 H2(g)", "how_to_read": "A further copy's energy is the mean for those added since the row before. Structures have z from the clean slab's highest atom. Only the last listed copy vibrates, with everything else still, and it needn't be a typical one.", "clean_face_in_rev-vdW-DF2": {"sides_Å": [[10.91, 0.0], [-5.46, 9.45]], "repeats_of_its_smallest_cell": 16, "work_function_eV": 5.75, "highest_atoms_Å": "Ir 0.00 0.00 -2.18; Ir -1.36 2.36 -2.18; Ir -2.72 4.72 -2.18; Ir -4.09 7.09 -2.18; Ir 2.73 0.00 -2.18; Ir 1.37 2.36 -2.18; Ir 0.00 4.72 -2.18; Ir -1.36 7.09 -2.18; Ir 5.46 0.00 -2.18; Ir 4.10 2.36 -2.18; Ir 2.73 4.72 -2.18; Ir 1.37 7.09 -2.18; Ir 8.19 0.00 -2.18; Ir 6.83 2.36 -2.18; Ir 5.46 4.72 -2.18; Ir 4.10 7.09 -2.18; Ir 0.01 1.57 0.00; Ir -1.35 3.93 0.00; Ir -2.72 6.29 0.00; Ir -4.08 8.66 0.00; Ir 2.74 1.57 0.00; Ir 1.38 3.93 0.00; Ir 0.01 6.29 0.00; Ir -1.35 8.66 0.00; Ir 5.47 1.57 0.00; Ir 4.11 3.93 0.00; Ir 2.74 6.29 0.00; Ir 1.38 8.66 0.00; Ir 8.20 1.57 0.00; Ir 6.83 3.93 0.00; Ir 5.47 6.29 0.00; Ir 4.11 8.66 0.00"}, "layers": [{"copies": 1, "per_nm²": 1.0, "each_further_copy_eV": {"rev-vdW-DF2": 1.38, "r²SCAN+rVV10": 1.4, "optB88-vdW": 1.46, "RPBE": 1.74, "range": "0.36 eV, 24% of their mean size (0.08 eV without RPBE)", "signs": "agree"}, "in_rev-vdW-DF2": {"copies_by_their_bonds": {"C to 3 Ir": 1}, "bonds_to_the_slab_Å": {"C–Ir": "1.93 to 1.94"}, "mean_bader_charge_e": -0.46, "work_function_eV": 5.78, "largest_move_of_a_slab_atom_Å": 0.12, "the_last_copy's_wavenumbers_cm-1": "519 532 588", "structure_Å": "C -1.34 7.07 1.06"}}, {"copies": 4, "per_nm²": 3.9, "each_further_copy_eV": {"rev-vdW-DF2": 1.58, "r²SCAN+rVV10": 1.63, "optB88-vdW": 1.65, "RPBE": 1.92, "range": "0.34 eV, 20% of their mean size (0.07 eV without RPBE)", "signs": "agree"}, "mean_of_all_copies_eV": {"rev-vdW-DF2": 1.53, "r²SCAN+rVV10": 1.58, "optB88-vdW": 1.61, "RPBE": 1.87}, "in_rev-vdW-DF2": {"copies_by_their_bonds": {"C to 3 Ir": 4}, "bonds_to_the_slab_Å": {"C–Ir": "1.93 to 1.95"}, "to_the_nearest_other_copy_Å": "4.73", "mean_bader_charge_e": -0.44, "work_function_eV": 5.92, "largest_move_of_a_slab_atom_Å": 0.11, "the_last_copy's_wavenumbers_cm-1": "499 507 605", "structure_Å": "C 5.47 -0.01 1.13; C 4.11 7.08 1.13; C 8.20 4.72 1.13; C 1.38 2.35 1.13"}}, {"copies": 6, "per_nm²": 5.8, "each_further_copy_eV": {"rev-vdW-DF2": 2.2, "r²SCAN+rVV10": 2.3, "optB88-vdW": 2.27, "RPBE": 2.54, "range": "0.34 eV, 15% of their mean size (0.10 eV without RPBE)", "signs": "agree"}, "mean_of_all_copies_eV": {"rev-vdW-DF2": 1.76, "r²SCAN+rVV10": 1.82, "optB88-vdW": 1.83, "RPBE": 2.1}, "in_rev-vdW-DF2": {"copies_by_their_bonds": {"C to 3 Ir": 6}, "bonds_to_the_slab_Å": {"C–Ir": "1.91 to 2.00"}, "to_the_nearest_other_copy_Å": "2.96", "mean_bader_charge_e": -0.41, "work_function_eV": 6.02, "largest_move_of_a_slab_atom_Å": 0.19, "the_last_copy's_wavenumbers_cm-1": "465 534 624", "structure_Å": "C 8.33 0.05 1.20; C -3.98 7.14 1.19; C 5.37 0.05 1.19; C 5.45 4.58 1.20; C -0.11 4.80 1.20; C 1.38 2.24 1.19"}}, {"copies": 7, "per_nm²": 6.8, "each_further_copy_eV": {"rev-vdW-DF2": 2.52, "r²SCAN+rVV10": 2.65, "optB88-vdW": 2.57, "RPBE": 2.86, "range": "0.34 eV, 13% of their mean size (0.13 eV without RPBE)", "signs": "agree"}, "mean_of_all_copies_eV": {"rev-vdW-DF2": 1.87, "r²SCAN+rVV10": 1.94, "optB88-vdW": 1.93, "RPBE": 2.21}, "in_rev-vdW-DF2": {"copies_by_their_bonds": {"C to 3 Ir": 7}, "bonds_to_the_slab_Å": {"C–Ir": "1.89 to 2.05"}, "to_the_nearest_other_copy_Å": "3.00 to 4.50", "mean_bader_charge_e": -0.4, "work_function_eV": 6.01, "largest_move_of_a_slab_atom_Å": 0.26, "the_last_copy's_wavenumbers_cm-1": "457 522 652", "structure_Å": "C 1.37 2.14 1.23; C 5.33 -0.08 1.23; C 8.33 -0.08 1.23; C 2.93 4.83 1.23; C 6.84 7.08 1.18; C -0.17 4.83 1.23; C 6.83 2.52 1.23"}}, {"copies": 8, "per_nm²": 7.8, "each_further_copy_eV": {"rev-vdW-DF2": 3.03, "r²SCAN+rVV10": 3.2, "optB88-vdW": 3.13, "RPBE": 3.39, "range": "0.36 eV, 11% of their mean size (0.17 eV without RPBE)", "signs": "agree"}, "mean_of_all_copies_eV": {"rev-vdW-DF2": 2.01, "r²SCAN+rVV10": 2.09, "optB88-vdW": 2.08, "RPBE": 2.35}, "in_rev-vdW-DF2": {"copies_by_their_bonds": {"C to 3 Ir": 8}, "bonds_to_the_slab_Å": {"C–Ir": "1.90 to 2.00"}, "to_the_nearest_other_copy_Å": "2.86", "mean_bader_charge_e": -0.37, "work_function_eV": 6.08, "largest_move_of_a_slab_atom_Å": 0.16, "the_last_copy's_wavenumbers_cm-1": "468 537 624", "structure_Å": "C 2.61 4.66 1.24; C 8.07 -0.07 1.25; C -2.85 9.38 1.24; C 8.07 4.66 1.25; C -1.23 7.02 1.24; C 4.23 2.30 1.24; C 9.69 2.30 1.24; C 4.23 7.02 1.24"}}, {"copies": 10, "per_nm²": 9.7, "each_further_copy_eV": {"rev-vdW-DF2": 3.35, "r²SCAN+rVV10": 3.5, "optB88-vdW": 3.4, "RPBE": 3.67, "range": "0.32 eV, 9% of their mean size (0.15 eV without RPBE)", "signs": "agree"}, "mean_of_all_copies_eV": {"rev-vdW-DF2": 2.28, "r²SCAN+rVV10": 2.37, "optB88-vdW": 2.35, "RPBE": 2.62}, "in_rev-vdW-DF2": {"copies_by_their_bonds": {"C to 3 Ir": 10}, "bonds_to_the_slab_Å": {"C–Ir": "1.88 to 2.05"}, "to_the_nearest_other_copy_Å": "2.72 to 2.98", "mean_bader_charge_e": -0.35, "work_function_eV": 6.1, "largest_move_of_a_slab_atom_Å": 0.35, "the_last_copy's_wavenumbers_cm-1": "503 557 572", "structure_Å": "C 5.43 0.03 1.29; C 6.82 5.64 1.38; C 8.36 3.08 1.39; C 0.19 -0.07 1.24; C 3.97 6.87 1.26; C 1.55 2.30 1.23; C 8.15 -0.01 1.33; C 5.22 3.16 1.36; C -1.37 7.11 1.28; C 0.10 4.74 1.29"}}, {"copies": 12, "per_nm²": 11.6, "each_further_copy_eV": {"rev-vdW-DF2": 3.89, "r²SCAN+rVV10": 4.11, "optB88-vdW": 3.98, "RPBE": 4.27, "range": "0.38 eV, 9% of their mean size (0.22 eV without RPBE)", "signs": "agree"}, "mean_of_all_copies_eV": {"rev-vdW-DF2": 2.55, "r²SCAN+rVV10": 2.66, "optB88-vdW": 2.62, "RPBE": 2.89}, "in_rev-vdW-DF2": {"copies_by_their_bonds": {"C to 3 Ir": 12}, "bonds_to_the_slab_Å": {"C–Ir": "1.91 to 2.04"}, "to_the_nearest_other_copy_Å": "2.62 to 2.98", "mean_bader_charge_e": -0.33, "work_function_eV": 6.17, "largest_move_of_a_slab_atom_Å": 0.33, "the_last_copy's_wavenumbers_cm-1": "489 538 589", "structure_Å": "C 5.51 0.02 1.32; C 6.83 5.64 1.38; C 8.33 3.07 1.38; C 0.02 0.01 1.29; C 2.78 4.76 1.32; C 4.09 7.03 1.32; C 1.36 2.34 1.29; C 8.13 0.02 1.33; C 5.35 3.07 1.38; C -2.76 9.47 1.30; C -1.35 7.04 1.32; C -0.04 4.77 1.33"}}, {"copies": 13, "per_nm²": 12.6, "each_further_copy_eV": {"rev-vdW-DF2": 4.53, "r²SCAN+rVV10": 4.79, "optB88-vdW": 4.59, "RPBE": 4.89, "range": "0.36 eV, 8% of their mean size (0.26 eV without RPBE)", "signs": "agree"}, "mean_of_all_copies_eV": {"rev-vdW-DF2": 2.7, "r²SCAN+rVV10": 2.83, "optB88-vdW": 2.77, "RPBE": 3.05}, "in_rev-vdW-DF2": {"copies_by_their_bonds": {"C to 3 Ir": 13}, "bonds_to_the_slab_Å": {"C–Ir": "1.90 to 2.04"}, "to_the_nearest_other_copy_Å": "2.65 to 2.91", "mean_bader_charge_e": -0.31, "work_function_eV": 6.24, "largest_move_of_a_slab_atom_Å": 0.27, "the_last_copy's_wavenumbers_cm-1": "471 491 608", "structure_Å": "C 5.44 0.10 1.37; C 6.83 5.61 1.39; C 8.29 3.09 1.38; C 0.04 0.03 1.30; C 2.81 4.66 1.36; C 4.19 7.06 1.36; C 1.37 2.32 1.30; C 8.21 0.10 1.37; C 5.38 3.09 1.39; C -2.77 9.48 1.32; C 1.38 7.09 1.37; C -1.46 7.06 1.37; C -0.07 4.66 1.37"}}, {"copies": 14, "per_nm²": 13.6, "each_further_copy_eV": {"rev-vdW-DF2": 5.62, "r²SCAN+rVV10": 6.05, "optB88-vdW": 5.76, "RPBE": 6.15, "range": "0.53 eV, 9% of their mean size (0.43 eV without RPBE)", "signs": "agree"}, "mean_of_all_copies_eV": {"rev-vdW-DF2": 2.91, "r²SCAN+rVV10": 3.06, "optB88-vdW": 2.99, "RPBE": 3.27}, "in_rev-vdW-DF2": {"copies_by_their_bonds": {"C to 3 Ir": 14}, "bonds_to_the_slab_Å": {"C–Ir": "1.92 to 2.04"}, "to_the_nearest_other_copy_Å": "2.52 to 2.75", "mean_bader_charge_e": -0.29, "work_function_eV": 6.25, "largest_move_of_a_slab_atom_Å": 0.22, "the_last_copy's_wavenumbers_cm-1": "454 496 566", "structure_Å": "C 6.91 7.10 1.34; C 2.83 0.03 1.30; C -0.03 4.81 1.32; C 1.27 7.09 1.35; C 5.35 0.02 1.29; C 8.21 4.81 1.32; C -5.43 9.45 1.42; C 2.77 4.65 1.38; C 4.09 7.06 1.47; C 1.48 2.37 1.36; C 9.55 2.36 1.39; C 8.15 -0.01 1.42; C 6.69 2.37 1.36; C 5.40 4.64 1.38"}}, {"copies": 16, "per_nm²": 15.5, "each_further_copy_eV": {"rev-vdW-DF2": 5.2, "r²SCAN+rVV10": 5.52, "optB88-vdW": 5.28, "RPBE": 5.59, "range": "0.39 eV, 7% of their mean size (0.32 eV without RPBE)", "signs": "agree"}, "mean_of_all_copies_eV": {"rev-vdW-DF2": 3.2, "r²SCAN+rVV10": 3.36, "optB88-vdW": 3.27, "RPBE": 3.56}, "in_rev-vdW-DF2": {"copies_by_their_bonds": {"C to 3 Ir": 16}, "bonds_to_the_slab_Å": {"C–Ir": "2.00 to 2.02"}, "to_the_nearest_other_copy_Å": "2.73", "mean_bader_charge_e": -0.27, "work_function_eV": 6.44, "largest_move_of_a_slab_atom_Å": 0.17, "the_last_copy's_wavenumbers_cm-1": "394 494 505", "structure_Å": "C 2.72 0.00 1.41; C 2.72 4.73 1.41; C -1.37 2.37 1.41; C 1.35 7.09 1.41; C -1.37 7.09 1.41; C 4.08 7.09 1.41; C -0.01 9.45 1.41; C 6.81 7.09 1.41; C 4.08 2.37 1.41; C 5.45 4.73 1.40; C 8.18 4.73 1.41; C 8.17 0.00 1.41; C -0.01 4.73 1.41; C 10.90 0.01 1.41; C 1.35 2.37 1.41; C 6.81 2.37 1.41"}}], "denser_layers": "With 17 copies PET-MAD's relaxations left no such layer: two copies came within bonding distance (32 starts). DFT didn't try that count. Beyond 13 in the cell further copies bind over 3.5 eV more weakly than a lone one in rev-vdW-DF2, so those rows are forced packings. A real layer may saturate well before that.", "unevenness": "In rev-vdW-DF2 these counts lie above patches of a thinner and a denser layer: 14 (0.28 eV a cell). Either the copies gather into islands, or the cell or the search missed a lower arrangement.", "whether_the_methods_agree_on_further_copies": {"margin_eV": 0.05, "on_each_member's_sign": {"agree": 10, "disagree": 0}, "on_each_pair's_order": {"agree": 45, "disagree": 0}}, "run_times": ["a search for a fragment's layers with the learned potential PET-MAD (116 atoms): 1,825 s on 16 vCPUs (AMD EPYC).", "anneals by molecular dynamics, and relaxations with a learned potential, and not DFT, 10 runs (97 to 112 atoms): 57 to 103 s each on one shared H100.", "relaxations with a learned potential, and not DFT, 10 runs (97 to 112 atoms): 1 s each on one shared H100.", "rev-vdW-DF2 relaxation of a slab in our DFT code, 36 runs (96 to 112 atoms): 50 to 155 s each on 16 vCPUs (AMD EPYC).", "rev-vdW-DF2 single point on a slab in our DFT code, with a search for lower electronic states, 12 runs (96 to 112 atoms): 30 to 528 s each on 16 vCPUs (AMD EPYC).", "r²SCAN+rVV10 single point on a slab in our DFT code, with a search for lower electronic states, 11 runs (96 to 112 atoms): 178 to 281 s each on 16 vCPUs (AMD EPYC).", "optB88-vdW single point on a slab in our DFT code, with a search for lower electronic states, 11 runs (96 to 112 atoms): 52 to 93 s each on 16 vCPUs (AMD EPYC).", "RPBE single point on a slab in our DFT code, with a search for lower electronic states, 11 runs (96 to 112 atoms): 39 to 76 s each on 16 vCPUs (AMD EPYC).", "rev-vdW-DF2 force constants of an adsorbate by finite differences in our DFT code, 10 runs (97 to 112 atoms): 124 to 172 s each on 16 vCPUs (AMD EPYC)."]}